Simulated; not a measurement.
{"formula": "V3SnN", "space_group": "Cmcm", "property": "electric field gradients and quadrupole couplings", "method": {"name": "r²SCAN", "program": "dft", "known_error": "In our tests on 74 crystals, none a known magnet or with a U, 83 quadrupole couplings lay typically 10% from the measured ones, but small ones can be far off, and in four salts with nearly degenerate d orbitals Fe's Mössbauer splittings were mostly 1.6 to 3 times too large."}, "notes": ["The gradients are for atoms at rest. Vzz is the tensor's principal value of largest size. A coupling is the size of eQVzz/h, for the isotope's tabulated quadrupole moment Q (Stone, IAEA, INDC(NDS)-0833, 2021). A site's number counts its element's sites in the structure's order.", "Spin–orbit coupling is left out, which can move the gradients at and beside Sn. In our tests it moved some heavy elements' by next to nothing, and Bi's in Bi₂Se₃ by over half.", "The gradients are those of the magnetic state, whose order, uneven filling of the orbitals or slight distortion can give a site a gradient or an asymmetry that the structure's symmetry forbids. Where it makes a site's atoms differ, the largest is given. An NQR line leaves out the hyperfine field of that order, which would split it.", "The remaining notes are on the crystal's structure and ground state.", "r²SCAN can give a metal moments that are too large, or that the real one lacks, and can choose the wrong order."], "caution": "Some of these results are doubtful; see the notes after them.", "values": {"sites": {"V1": {"Vzz_1e21_V_per_m2": -3.6, "asymmetry": 0.76, "Vzz_axis": "along c (towards a neighbouring N)", "isotope": "51V", "quadrupole_coupling_size_MHz": 4.53, "highest_NQR_line_MHz": 0.911}, "V2": {"Vzz_1e21_V_per_m2": 0.86, "asymmetry": 0.39, "Vzz_axis": "at 82° to its shortest bond (to N)", "isotope": "51V", "quadrupole_coupling_size_MHz": 1.08, "highest_NQR_line_MHz": 0.227}, "Sn": {"Vzz_1e21_V_per_m2": 19.0, "asymmetry": 0.22}, "N": {"Vzz_1e21_V_per_m2": -0.62, "asymmetry": 0.18, "isotope": "14N", "quadrupole_coupling_size_MHz": 0.304, "highest_NQR_line_MHz": 0.242}}}, "structure": {"cell": {"a": 3.087, "b": 11.343, "c": 7.873}, "sites": [["V", "4c", 0, 0.03, 0.25], ["V", "8f", 0, 0.3922, 0.0488], ["Sn", "4c", 0, 0.7388, 0.25], ["N", "4a", 0, 0, 0]], "relaxed_in": "r²SCAN", "starting_structure": "a calculated one from the Open Quantum Materials Database"}, "ground_state": {"method": "r²SCAN", "program": "dft", "energy_above_hull_meV_per_atom": 104, "magnetic_order": "antiferromagnetic"}, "notes_on_the_results": {"notes": ["By Löwdin's projections, V1's d orbitals hold 3.91 electrons, and dxy + dx²−y² − (dxz + dyz)/2 − dz² is +0.29, with z along the axis of Vzz; V2's d orbitals hold 3.95 electrons, and dxy + dx²−y² − (dxz + dyz)/2 − dz² is −0.14, with z along the axis of Vzz. These counts move charge from anions to cations, so they compare only between sites with like neighbours, and to about 0.03 electron. A positive imbalance makes Vzz more positive, but uneven p orbitals, which aren't counted, often outweigh it.", "At Sn and N, a coarser mesh of k-points may change the gradient by up to a quarter, or by 0.04 × 10²¹ V/m² where it is small."]}, "run_times": {"this_property": ["r²SCAN single point with electric field gradients, 2 runs (20 atoms, spin-polarised): 40 s (330 k-points) and 55 s (672 k-points) on 16 vCPUs (AMD EPYC).", "r²SCAN single point (20 atoms, 400 k-points, spin-polarised): 1.9 min on 16 vCPUs (Intel Xeon).", "Together these used 56 vCPU-minutes."]}}